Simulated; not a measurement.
{"formula": "Hf6AuSn2", "space_group": "P-62m", "property": "plasma frequency and Fermi velocity", "method": {"name": "r²SCAN", "program": "The DFT code and BoltzTraP2 26.3.1", "known_error": "In our tests on 28 metals, its plasma frequencies missed the measured ones by 13% in the median and were mostly too high, most of all in the magnets Fe and FeSn, at 1.7 and 2.6 times the measured."}, "notes": ["BoltzTraP2 interpolated the bands from 120 irreducible k-points. The sums over the Fermi surface are at 300 K, without spin–orbit coupling. The plasma frequency is Drude's, unscreened. All electrons are taken to have one mean free path λ, which isn't calculated. Correlations that make electrons heavier are left out."], "values": {"plasma_frequency_eV": 3.66, "rms_fermi_velocity_1e5_m_per_s": 4.28, "resistivity_times_mean_free_path_1e-16_ohm_m2": 16.0, "lowest_plasma_frequency_eV": 1.76, "highest_plasma_frequency_eV": 5.83, "resistivity_times_mean_free_path_along_best_axis_1e-16_ohm_m2": 6.44, "resistivity_times_mean_free_path_along_worst_axis_1e-16_ohm_m2": 63.1}, "structure": {"cell": {"a": 7.858, "c": 3.625}, "sites": [["Hf", "3f", 0.3993, 0, 0], ["Hf", "3g", 0.7403, 0, 0.5], ["Au", "1a", 0, 0, 0], ["Sn", "2d", "1/3", "2/3", 0.5]], "relaxed_in": "r²SCAN", "starting_structure": "a calculated one from the Alexandria database"}, "ground_state": {"method": "r²SCAN", "program": "dft", "energy_above_hull_meV_per_atom": 17, "magnetic_order": "none"}, "notes_on_the_results": {"notes": ["The plasma frequency is 1.76 eV in the ab plane and 5.83 along c, with a root mean square of 3.66. On their own k-mesh, these sums have 0.60 states per eV and atom at the Fermi level.", "The resistivity times λ is 63.1 × 10⁻¹⁶ Ω m² in the ab plane and 6.44 along c, with a harmonic mean of 16.0."]}, "run_times": {"this_property": ["r²SCAN single point with band energies (9 atoms, 275 k-points, bands at 49 k-points): 64 s on 4 vCPUs (Intel Xeon).", "r²SCAN single point with band energies, 2 runs (9 atoms, 275 k-points): 20 s (bands at 120 k-points) and 51 s (bands at 320 k-points) on 16 vCPUs (Intel Xeon).", "BoltzTraP2, band interpolation and Boltzmann transport, 2 runs (9 atoms, 9 bands): 3 s (49 irreducible k-points) and 4 s (120 irreducible k-points) on 4 vCPUs (Intel Xeon).", "Together these used 24 vCPU-minutes."]}}